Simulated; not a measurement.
{"formula": "Mn3NiN", "space_group": "Pm-3m", "property": "electric field gradients and quadrupole couplings", "method": {"name": "r²SCAN", "program": "our DFT code", "known_error": "In our tests on 74 crystals, none a known magnet or with a U, 83 quadrupole couplings lay typically 10% from the measured ones, but small ones can be far off, and in four salts with nearly degenerate d orbitals Fe's Mössbauer splittings were mostly 1.6 to 3 times too large."}, "notes": ["The gradients are for atoms at rest. Vzz is the tensor's principal value of largest size. A coupling is the size of eQVzz/h, for the isotope's tabulated quadrupole moment Q (Stone, IAEA, INDC(NDS)-0833, 2021).", "The gradient at Ni is less sure than the known error says. In our repeats of gradients over 0.3 × 10²¹ V/m² that passed our other checks, our DFT code's and VASP's sizes differed by over a quarter at 17 of 48 sites of Ni and 12 of 44 of Ir, against 4% of all others.", "The remaining notes are on the crystal's structure and ground state.", "r²SCAN can give a metal moments that are too large, or that the real one lacks, and can choose the wrong order.", "r²SCAN's large moments on Mn made several metals' volumes over 5% too large in our tests."], "caution": "Some of these results are doubtful; see the notes after them.", "structure": {"cell": {"a": 3.88}, "sites": [["Mn", "3c", 0, 0.5, 0.5], ["Ni", "1a", 0, 0, 0], ["N", "1b", 0.5, 0.5, 0.5]], "relaxed_in": "r²SCAN", "starting_structure": "a measured one from the Crystallography Open Database"}, "values": {"sites": {"Mn": {"Vzz_1e21_V_per_m2": -7.19, "asymmetry": 0.19, "Vzz_axis": "along ⟨100⟩ (towards a neighbouring N)", "isotope": "55Mn", "quadrupole_coupling_size_MHz": 57.3, "highest_NQR_line_MHz": 17.1}, "Ni": {"Vzz_1e21_V_per_m2": -0.89, "asymmetry": 0.0, "isotope": "61Ni", "quadrupole_coupling_size_MHz": 3.5, "highest_NQR_line_MHz": 1.75}, "N": {"Vzz_1e21_V_per_m2": -0.41, "asymmetry": 0.0, "isotope": "14N", "quadrupole_coupling_size_MHz": 0.203, "highest_NQR_line_MHz": 0.152}}}, "ground_state": {"method": "r²SCAN", "program": "our DFT code", "energy_above_hull_meV_per_atom": 53, "magnetic_order": "antiferromagnetic"}, "notes_on_the_results": {"notes": ["By Löwdin's projections, Mn's d orbitals hold 5.58 electrons, and dxy + dx²−y² − (dxz + dyz)/2 − dz² is +0.04, with z along the axis of Vzz. These counts move charge from anions to cations, so they compare only between sites with like neighbours, and to about 0.03 electron. A positive imbalance makes Vzz more positive, but uneven p orbitals, which aren't counted, often outweigh it.", "At Ni and N, a coarser mesh of k-points may change the gradient by up to a quarter, or by 0.04 × 10²¹ V/m² where it is small.", "The gradients are those of the magnetic state, whose order, uneven filling of the orbitals or slight distortion can give a site a gradient or an asymmetry that the structure's symmetry forbids. Where it makes a site's atoms differ, the largest is given. Vzz runs from −7.19 to −6.41 at Mn. An NQR line leaves out the hyperfine field of that order, which would split it.", "The remaining notes are on the crystal's structure and ground state.", "In its magnetic order, a distortion strains the crystal by up to 0.8% and shifts atoms by up to 0.06 Å, which is averaged out in the structure that is given."]}, "run_times": {"this_property": ["Our DFT code, r²SCAN single point with electric field gradients, 2 runs (10 atoms, spin-polarised): 37 s (1,536 k-points) and 60 s (3,388 k-points) on 16 vCPUs (AMD EPYC).", "Our DFT code, r²SCAN single point (10 atoms, 810 k-points, spin-polarised): 25 s on 16 vCPUs (AMD EPYC).", "Together these used 33 vCPU-minutes."]}}